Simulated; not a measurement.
{"material": "amorphous SiO₂/largely crystalline HfO₂ with an oxide layer of 75% Zr and 25% Pm", "family": "dipole layers between amorphous silica and largely crystalline hafnia", "design": {"dopant": "Zr", "codopant": "Pm", "share": 25}, "added_cations_1e14_per_cm2": {"Pm": 1.81, "Zr": 5.44}, "method": "Learned potentials made this structure. NEP89 quenched the two films, and PET-MAD relaxed them, and then, with every mass set to 25 u, melted the middle of the stack at 5000 K, held it at 3200 K for 4.5 ps, cooled it to 1400 K in 9 ps and then to 100 K, and relaxed it. r²SCAN in our DFT code at 500 eV (PAW, Γ point, dipole correction) then relaxed it for up to 12 steps, towards 0.12 eV/Å. Atoms tagged 0 stayed where the potentials put them, and those tagged 2 moved as one body. The undoped stacks' and crystalline oxides' values were calculated beforehand in our DFT code, with the same PAW files. A threshold shift is the vacuum step of a blank, which is the same stack with a layer of HfO₂, less this stack's. The learned potential is poor for open 4f shells, so it melted La in place of Pm, and only the DFT relaxation tells the two apart. There Pm is trivalent, with its 4f electrons held in the core, so their levels are left out of the gap.", "check_against_measurements": "This method missed its check: for six elements, differences between mean shifts were 0.32 V off, where 0.25 was allowed and predicting no change gives 0.44. That supports a large change's direction, and not its size. The other quantities are unchecked. No measured shift was compared for Pm. No measured shift was compared for Zr.", "limits": "There is no silicon channel, gate metal or fixed charge, and the layer was put at the interface by hand. The potentials have no explicit long-range electrostatics. PET-MAD's energies favour large dipoles more than r²SCAN's do, so it probably exaggerates differences between layers. The slab's free faces can set its gap. The melt's height is fixed by an assumed volume for each oxide, which the added thickness mostly repeats.", "note": "This is one small glass. Its step scatters from glass to glass by 0.6 to 1.2 V, depending on the layer, so only the mean of many is a prediction. A state's shares are as our DFT code divides it among the atoms, and another division would give other shares.", "caution": "Some of these results are doubtful; see the notes after them.", "zero_of_the_shifts": "The blank only adds HfO₂ to HfO₂, which should shift nothing, yet its vacuum step lies 0.26 ± 0.05 V from that of the stack with no layer, for an unknown cause. So the zero of these shifts is unsure by about that much, and those from the blank were mostly more negative than the measured ones. This layer's mean shift is negative from the blank and positive from the stack with no layer, so the calculation doesn't show which way it moves a threshold.", "threshold_shift_of_all_cells_V": {"mean": -0.224, "standard_error": 0.069, "cells": 126, "mean_from_the_stack_with_no_layer": 0.037}, "r2SCAN": {"vacuum_step_hafnia_less_silica_eV": -1.302, "slab_gap_eV": 4.397, "highest_filled_state_shares": {"Si": 0.01, "O": 0.95, "Hf": 0.01, "Zr": 0.03, "Pm": 0.0}, "lowest_empty_state_shares": {"Si": 0.0, "O": 0.41, "Hf": 0.48, "Zr": 0.11, "Pm": 0.0}, "threshold_shift_V": -0.79, "largest_force_left_eV_per_angstrom": 0.113, "dopants": {"Pm": {"effective_coordination_number": 4.42, "oxygen_bond_angstrom": 2.328, "share_of_its_oxygens_on_Si": 0.67, "share_of_its_oxygens_on_Hf": 0.22}, "Zr": {"effective_coordination_number": 5.31, "oxygen_bond_angstrom": 2.082, "share_of_its_oxygens_on_Si": 0.28, "share_of_its_oxygens_on_Hf": 0.52}}, "Si_O_Si_bridges": 42, "oxygens_on_one_Si": 12, "O_O_bonds": 0}, "structure_from_the_learned_potentials": {"cell_angstrom": [10.5, 10.5, 29.0], "elements": "Si O Si Si Si O O O O Si O O Si O O O O O Si O O Si O O Si Si O Si O Si O O O O Si O O Si O Si O O O Si Si O Si Si Si O Si O O O Si O O O O O O O O Si O O O O O Si O O O Hf Hf Hf Hf Hf Hf O Hf O Hf O O O O O Hf Hf O O O O Hf O O O Hf O O O O O Hf O O O O Hf Hf Hf Hf O O O O O O O O Hf O Hf O O O Hf O O O O Hf O O O O Hf O Hf O O Hf O O O O O O Zr O Pm O O Pm O Zr O Zr O O Zr Zr O Zr O O", "tags": "11110110001110111110001100100110001001000111100100111100011001000011011112122121111121212221122221111212121121221211221111211221112211222222122211111111111111111111111", "positions_angstrom": [[8.526, 8.786, 11.856], [2.047, 7.714, 10.75], [5.667, 8.914, 11.006], [2.648, 7.89, 9.239], [8.864, 7.868, 6.278], [10.276, 2.098, 11.689], [0.549, 4.621, 12.093], [5.533, 2.681, 6.616], [7.373, 4.471, 5.976], [2.384, 2.802, 8.831], [2.326, 9.349, 12.966], [9.27, 3.981, 10.196], [5.181, 4.358, 11.63], [10.433, 10.126, 8.506], [3.265, 9.389, 9.177], [8.735, 1.165, 9.749], [8.747, 8.139, 10.384], [3.207, 1.567, 9.625], [7.727, 7.508, 9.291], [9.747, 3.645, 5.327], [7.304, 3.575, 8.42], [9.928, 2.061, 5.707], [6.589, 4.553, 12.388], [8.148, 1.909, 17.31], [4.35, 5.27, 8.736], [6.373, 3.944, 7.126], [4.39, 8.165, 11.674], [0.784, 9.171, 7.494], [3.167, 4.187, 8.616], [3.829, 5.975, 13.91], [8.869, 4.856, 18.137], [6.188, 0.344, 5.597], [8.029, 0.079, 7.442], [1.421, 7.861, 8.18], [0.104, 3.556, 11.008], [2.064, 2.247, 7.368], [4.922, 0.519, 7.949], [8.92, 1.23, 11.398], [10.311, 8.581, 6.357], [8.949, 4.845, 6.108], [3.718, 6.763, 8.815], [2.556, 6.838, 13.228], [9.243, 10.213, 11.892], [8.477, 4.571, 8.96], [4.135, 0.247, 9.318], [1.906, 10.106, 6.811], [2.13, 1.106, 6.234], [9.144, 7.708, 14.641], [5.07, 1.144, 6.449], [5.334, 5.141, 7.467], [2.818, 9.581, 14.533], [6.885, 8.961, 12.102], [5.148, 10.408, 10.559], [7.726, 5.913, 9.445], [7.746, 10.481, 5.836], [3.649, 1.097, 5.651], [9.071, 6.394, 5.603], [5.08, 5.034, 10.166], [7.692, 1.796, 12.271], [9.815, 1.931, 7.336], [0.899, 1.515, 5.236], [9.812, 0.747, 15.302], [9.45, 4.824, 7.665], [9.256, 0.728, 8.275], [8.181, 7.773, 7.763], [7.981, 8.925, 5.397], [4.873, 2.776, 11.667], [9.144, 7.84, 13.006], [8.751, 1.072, 5.119], [2.826, 8.012, 12.134], [6.262, 8.133, 9.694], [1.209, 3.166, 9.855], [1.825, 9.192, 18.94], [7.172, 9.087, 23.452], [5.476, 7.264, 17.969], [8.922, 6.503, 22.353], [5.419, 1.251, 22.35], [3.613, 5.357, 19.773], [5.42, 6.5, 22.354], [8.078, 3.552, 14.81], [4.345, 4.27, 16.713], [7.236, 7.372, 18.952], [6.477, 1.767, 18.707], [2.475, 0.627, 14.966], [1.918, 10.382, 23.821], [5.427, 2.417, 17.143], [0.175, 5.094, 21.873], [1.925, 6.314, 20.232], [0.171, 9.09, 23.452], [1.92, 6.501, 22.357], [0.167, 10.344, 21.868], [9.146, 9.08, 20.185], [1.976, 1.015, 20.204], [3.668, 10.339, 21.866], [0.171, 3.838, 23.454], [7.171, 2.364, 22.062], [1.918, 2.688, 23.878], [5.751, 4.458, 15.313], [7.321, 5.247, 19.604], [9.916, 9.562, 17.656], [3.809, 3.58, 19.04], [8.922, 7.939, 23.879], [2.809, 2.812, 16.65], [5.42, 10.38, 23.823], [7.228, 9.097, 19.978], [0.171, 7.62, 22.062], [9.393, 1.429, 19.941], [4.84, 2.091, 14.366], [8.918, 10.38, 23.827], [3.615, 10.07, 19.687], [8.922, 1.252, 22.352], [3.671, 9.087, 23.451], [0.176, 5.66, 19.411], [1.92, 7.941, 23.881], [10.418, 3.557, 16.393], [5.042, 8.694, 19.576], [7.172, 10.337, 21.867], [3.67, 7.614, 22.065], [5.294, 1.001, 20.185], [8.982, 6.174, 20.324], [3.798, 6.033, 17.856], [2.324, 2.281, 18.586], [0.17, 2.372, 22.059], [0.062, 10.333, 19.598], [6.165, 5.016, 17.864], [7.171, 7.614, 22.063], [8.917, 5.13, 23.824], [0.978, 8.389, 17.1], [7.199, 10.36, 18.465], [0.624, 6.631, 17.792], [5.42, 2.688, 23.876], [3.666, 5.087, 21.871], [9.538, 2.869, 18.36], [5.409, 6.078, 20.203], [7.168, 5.088, 21.868], [3.669, 2.365, 22.063], [5.418, 5.129, 23.826], [3.669, 3.836, 23.454], [8.922, 2.688, 23.88], [1.918, 1.253, 22.348], [7.507, 3.23, 19.543], [5.421, 7.939, 23.877], [7.17, 3.836, 23.452], [1.92, 5.131, 23.833], [0.071, 7.954, 15.293], [8.066, 8.806, 15.175], [0.846, 3.781, 19.163], [2.457, 8.639, 15.76], [3.605, 0.683, 18.021], [5.953, 8.526, 15.143], [4.989, 8.832, 16.843], [3.092, 2.023, 12.797], [0.592, 1.427, 17.87], [6.598, 6.928, 16.29], [0.612, 5.08, 14.346], [6.476, 0.199, 15.72], [6.683, 2.959, 13.603], [4.991, 7.038, 14.151], [7.541, 5.01, 16.131], [3.155, 5.228, 15.186], [4.432, 9.78, 14.39], [0.832, 1.976, 15.694], [4.586, 0.902, 15.986], [4.03, 4.902, 12.687], [8.433, 0.045, 16.475], [1.451, 2.976, 14.074], [8.826, 6.144, 14.958]]}, "structure_after_r2SCAN": {"cell_angstrom": [10.5, 10.5, 29.0], "elements": "Si O Si Si Si O O O O Si O O Si O O O O O Si O O Si O O Si Si O Si O Si O O O O Si O O Si O Si O O O Si Si O Si Si Si O Si O O O Si O O O O O O O O Si O O O O O Si O O O Hf Hf Hf Hf Hf Hf O Hf O Hf O O O O O Hf Hf O O O O Hf O O O Hf O O O O O Hf O O O O Hf Hf Hf Hf O O O O O O O O Hf O Hf O O O Hf O O O O Hf O O O O Hf O Hf O O Hf O O O O O O Zr O Pm O O Pm O Zr O Zr O O Zr Zr O Zr O O", "tags": "11110110001110111110001100100110001001000111100100111100011001000011011112122121111121212221122221111212121121221211221111211221112211222222122211111111111111111111111", "positions_angstrom": [[8.707, 8.726, 11.738], [2.075, 7.653, 10.72], [5.769, 8.881, 10.976], [2.655, 7.885, 9.217], [8.864, 7.868, 6.278], [10.311, 2.098, 11.687], [0.621, 4.638, 12.036], [5.533, 2.681, 6.616], [7.373, 4.471, 5.976], [2.384, 2.802, 8.831], [2.602, 9.254, 12.829], [9.295, 3.965, 10.192], [5.442, 4.283, 11.455], [10.433, 10.126, 8.506], [3.264, 9.389, 9.177], [8.762, 1.154, 9.742], [8.852, 8.149, 10.251], [3.212, 1.549, 9.649], [7.769, 7.483, 9.265], [9.747, 3.645, 5.327], [7.304, 3.575, 8.42], [9.928, 2.061, 5.707], [6.89, 4.479, 12.127], [8.71, 1.796, 16.925], [4.35, 5.27, 8.736], [6.373, 3.944, 7.126], [4.526, 8.007, 11.518], [0.784, 9.171, 7.494], [3.167, 4.187, 8.616], [4.162, 5.883, 13.73], [9.42, 4.748, 17.726], [6.188, 0.344, 5.597], [8.029, 0.079, 7.442], [1.421, 7.861, 8.18], [0.136, 3.546, 11.002], [2.064, 2.247, 7.368], [4.922, 0.519, 7.949], [9.036, 1.154, 11.364], [10.311, 8.581, 6.357], [8.949, 4.845, 6.108], [3.718, 6.763, 8.815], [2.813, 6.673, 13.096], [9.43, 10.143, 11.822], [8.491, 4.554, 8.967], [4.151, 0.232, 9.32], [1.906, 10.106, 6.811], [2.13, 1.106, 6.234], [9.671, 7.57, 14.351], [5.07, 1.144, 6.449], [5.334, 5.141, 7.467], [3.307, 9.469, 14.297], [7.039, 8.879, 12.064], [5.149, 10.372, 10.593], [7.752, 5.902, 9.458], [7.746, 10.481, 5.836], [3.649, 1.097, 5.651], [9.071, 6.394, 5.603], [5.18, 5.081, 10.09], [7.762, 1.591, 12.209], [9.815, 1.931, 7.336], [0.899, 1.515, 5.236], [10.34, 0.614, 14.9], [9.45, 4.824, 7.665], [9.256, 0.728, 8.275], [8.181, 7.773, 7.763], [7.981, 8.925, 5.397], [5.144, 2.714, 11.364], [9.403, 7.687, 12.744], [8.751, 1.072, 5.119], [2.983, 7.878, 12.024], [6.342, 8.179, 9.633], [1.194, 3.143, 9.818], [2.38, 9.054, 18.544], [7.773, 8.94, 23.025], [6.04, 7.201, 17.522], [9.523, 6.356, 21.926], [6.021, 1.104, 21.923], [4.211, 5.284, 19.368], [6.021, 6.354, 21.927], [8.519, 3.465, 14.535], [4.826, 4.142, 16.402], [7.814, 7.262, 18.49], [7.091, 1.647, 18.334], [2.98, 0.488, 14.786], [2.52, 10.235, 23.394], [5.975, 2.28, 16.821], [0.776, 4.948, 21.447], [2.503, 6.189, 19.812], [0.772, 8.943, 23.026], [2.521, 6.354, 21.93], [0.769, 10.197, 21.442], [9.732, 8.935, 19.77], [2.553, 0.877, 19.798], [4.27, 10.192, 21.439], [0.772, 3.691, 23.028], [7.773, 2.217, 21.636], [2.52, 2.541, 23.451], [6.194, 4.367, 14.996], [7.895, 5.158, 19.201], [10.476, 9.453, 17.255], [4.328, 3.513, 18.619], [9.523, 7.792, 23.453], [3.313, 2.693, 16.304], [6.021, 10.233, 23.396], [7.825, 8.963, 19.554], [0.773, 7.473, 21.635], [9.916, 1.282, 19.554], [5.209, 2.01, 14.127], [9.52, 10.234, 23.4], [4.177, 9.938, 19.282], [9.523, 1.105, 21.925], [4.272, 8.94, 23.024], [0.754, 5.525, 19.01], [2.522, 7.794, 23.454], [10.962, 3.443, 16.011], [5.612, 8.58, 19.135], [7.774, 10.19, 21.44], [4.271, 7.467, 21.638], [5.883, 0.864, 19.77], [9.569, 6.071, 19.899], [4.374, 5.983, 17.48], [2.853, 2.171, 18.203], [0.772, 2.225, 21.633], [0.626, 10.212, 19.171], [6.702, 4.923, 17.499], [7.773, 7.467, 21.636], [9.519, 4.983, 23.397], [1.509, 8.252, 16.729], [7.78, 10.228, 18.048], [1.175, 6.478, 17.376], [6.022, 2.541, 23.45], [4.268, 4.94, 21.444], [10.078, 2.764, 17.969], [6.01, 5.981, 19.812], [7.77, 4.941, 21.442], [4.271, 2.218, 21.636], [6.02, 4.982, 23.4], [4.271, 3.689, 23.027], [9.524, 2.542, 23.453], [2.519, 1.106, 21.922], [8.093, 3.14, 19.142], [6.022, 7.792, 23.45], [7.772, 3.689, 23.025], [2.522, 4.984, 23.406], [0.643, 7.869, 14.878], [8.601, 8.649, 14.933], [1.38, 3.641, 18.774], [3.066, 8.481, 15.511], [4.145, 0.555, 17.64], [6.472, 8.443, 14.678], [5.592, 8.821, 16.414], [3.592, 1.76, 12.573], [1.13, 1.31, 17.494], [7.077, 6.816, 15.819], [1.103, 4.92, 14.192], [7.029, 0.127, 15.264], [6.985, 2.96, 13.442], [5.315, 6.959, 13.889], [8.051, 4.921, 15.81], [3.532, 5.134, 15.021], [4.889, 9.708, 13.986], [1.345, 1.83, 15.307], [5.134, 0.736, 15.704], [4.343, 4.758, 12.576], [8.954, -0.074, 16.072], [1.965, 2.816, 13.688], [9.448, 6.009, 14.735]]}, "notes_on_the_results": {"known_limit": "Where our DFT code holds a lanthanide's 4f shell in the core, it uses pslibrary's PAW files with an added f projector. That projector was set by agreement with VASP, so a repeat in VASP isn't wholly independent. "}, "run_times": ["melt and quench of 2 cells with the learned potential PET-MAD, 64 runs (167 atoms): 2,367 to 5,759 s each on 4 vCPUs (AMD EPYC, Intel Xeon).", "r²SCAN relaxation in our DFT code, 127 runs (167 atoms): 127 to 958 s each on 16 vCPUs (AMD EPYC, Intel Xeon).", "HSE06 single point in our DFT code, 4 runs (167 atoms): 510 to 1,216 s each on 16 vCPUs (AMD EPYC, Intel Xeon)."]}